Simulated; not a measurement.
{"formula": "CdSeO4·H2O", "space_group": "P2_1/c", "property": "spin–orbit splittings at the band edges", "method": {"name": "r²SCAN with spin–orbit coupling", "program": "dft", "known_error": "In our tests on 11 semiconductors with no atom heavier than tellurium, r²SCAN's split-off energies were typically 5% under the measured ones (in Carrier and Wei, arXiv:cond-mat/0403409), while its gaps are usually too narrow, and its spin splittings have had only one test against measurement (Sakano et al., arXiv:1205.3005)."}, "notes": ["The bands, and so the gap, were made self-consistent with spin–orbit coupling, with no atom moved.", "The crystal has an inversion, which with time reversal keeps every level twofold, so no band's spins are split.", "The remaining notes are on the crystal's structure and ground state.", "The gap in r²SCAN is typically 20 to 30% too narrow, by our tests."], "values": {"r²SCAN_gap_without_the_coupling_eV": 3.43, "r²SCAN_gap_with_the_coupling_eV": 3.43, "valence_top_at": "Γ", "conduction_bottom_at": "Γ", "valence_spin_splitting_meV": 0, "valence_spin_splitting_coefficient_α_eV_Å": 0, "conduction_spin_splitting_meV": 0, "conduction_spin_splitting_coefficient_α_eV_Å": 0}, "structure": {"cell": {"a": 7.69, "b": 7.693, "c": 8.229, "beta": 120.88}, "sites": [["Cd", "4e", 0.208, 0.237, 0.2586], ["H", "4e", 0.1998, -0.0119, 0.5156], ["H", "4e", 0.4159, 0.0703, 0.6157], ["Se", "4e", 0.2627, 0.6161, 0.5174], ["O", "4e", 0.1092, 0.7246, 1.0012], ["O", "4e", 0.1174, 0.0105, 0.8358], ["O", "4e", 0.2704, 0.101, 0.5406], ["O", "4e", 0.343, 0.5065, 0.7169], ["O", "4e", 0.4576, 0.6958, 0.5142]], "relaxed_in": "r²SCAN", "starting_structure": "a measured one from the Crystallography Open Database"}, "ground_state": {"method": "r²SCAN", "program": "dft", "energy_above_hull_meV_per_atom": 0, "magnetic_order": "none"}, "notes_on_the_results": {"notes": ["Without the coupling, neither edge is a threefold level that lies clear of the other bands, so no split-off energy is given."]}, "run_times": {"this_property": ["r²SCAN+SOC single point with band energies (36 atoms, 3×3×3 k-mesh, with a search for the band edges over many further k-points): 35 s on 16 vCPUs (AMD EPYC)."]}}